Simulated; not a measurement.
{"formula": "C11H8N3NiS4", "space_group": "P-1", "property": "refractive index and optical absorption", "method": {"name": "r²SCAN+rVV10 by independent particles, moved to HSE06's gap, without excitons, local fields, phonons or spin–orbit coupling", "program": "dft", "known_error": "We have no test on magnets, and in our tests on 54 other crystals with direct gaps over 1.2 eV, it missed the refractive index measured below the gap by 3% on average."}, "notes": ["In a magnet one shift for all transitions is crude, and those within an ion's own shell, which colour many such crystals, are missing.", "HSE06 can open a false gap in a magnetic chalcogenide, pnictide or intermetallic compound of V, Cr, Fe, Co or Ni that is really a metal, or make a real gap far too wide: in one of our tests three times the measured one.", "The onsets share the error of HSE06's gap. In our tests on 44 magnetic insulators of 3d metals, HSE06 missed the measured gap, mostly an edge of absorption, by 0.7 eV on average, and was usually too wide.", "Coordinates of k are in the reciprocal axes of the conventional cell.", "The remaining notes are on the crystal's structure and ground state.", "Without a U, the gap in r²SCAN+rVV10 of a compound with moments on an open d shell can be several times too narrow.", "r²SCAN+rVV10 can choose the wrong magnetic order, or give one to a crystal that really has none."], "caution": "The crystal's structure or ground state is in some doubt; see the notes after the results.", "structure": {"cell": {"a": 8.36, "b": 9.006, "c": 9.734, "alpha": 82.96, "beta": 77.79, "gamma": 82.31}, "sites": [["Ni", "1a", 0, 0, 0], ["Ni", "1g", 0, 0.5, 0.5], ["C", "2i", 0.0312, 0.092, 0.6842], ["C", "2i", 0.1372, 0.9627, 0.6887], ["C", "2i", 0.227, 0.9007, 0.5657], ["C", "2i", 0.248, 0.3225, 0.9635], ["C", "2i", 0.2653, 0.2681, 0.3622], ["C", "2i", 0.2846, 0.4703, 0.9423], ["C", "2i", 0.3294, 0.3034, 0.4709], ["C", "2i", 0.3475, 0.1593, 0.272], ["C", "2i", 0.3559, 0.2143, 0.8925], ["C", "2i", 0.4272, 0.5079, 0.8487], ["C", "2i", 0.4691, 0.6034, 0.2207], ["N", "2i", 0.3008, 0.8462, 0.4658], ["N", "2i", 0.4143, 0.0705, 0.1962], ["N", "2i", 0.4925, 0.2543, 0.8041], ["H", "2i", 0.0128, 0.1554, 0.5854], ["H", "2i", 0.1381, 0.2892, 0.0352], ["H", "2i", 0.2024, 0.5565, 0.9984], ["H", "2i", 0.3394, 0.0961, 0.9039], ["H", "2i", 0.3562, 0.5852, 0.2959], ["H", "2i", 0.4477, 0.2503, 0.4915], ["H", "2i", 0.4566, 0.6229, 0.8294], ["H", "2i", 0.4298, 0.8279, 0.248], ["S", "2i", 0.0761, 0.3584, 0.3331], ["S", "2i", 0.0782, 0.8425, 0.1636], ["S", "2i", 0.1607, 0.8669, 0.8509], ["S", "2i", 0.2237, 0.4344, 0.5769]], "relaxed_in": "r²SCAN+rVV10", "starting_structure": "a measured one from the Crystallography Open Database"}, "values": {"refractive_index_at_long_wavelengths": 2.11, "electronic_permittivity": 4.53, "refractive_index_at_589_nm": 1.29, "refractive_index_at_589_nm_by_polarisation": {"at 49° from c": 0.77, "at 46° from c": 1.26, "at 40° from a": 1.83}, "birefringence_at_long_wavelengths": 0.712, "birefringence_at_589_nm": 1.061, "abbe_number": null, "onset_of_direct_absorption_at_1_per_μm_eV": 1.68, "onset_above_band_gap_eV": 0.61, "onset_of_direct_absorption_at_10_per_μm_eV": 1.88, "direct_absorption_at_589_nm_per_μm": 20, "efficiency_of_an_ideal_solar_cell_0.5_μm_thick_by_direct_absorption_percent": 12.9}, "ground_state": {"method": "r²SCAN+rVV10", "program": "dft", "energy_above_hull_meV_per_atom": 280, "magnetic_order": "ferromagnetic", "kind_of_order_is_decided_in_this_method": false}, "notes_on_the_results": {"notes": ["Every transition is moved up by 0.48 eV, which makes the least direct gap 1.68 eV, as in HSE06. The band gap in HSE06 is 1.07 eV, and without a phonon or the flip of a spin nothing is absorbed between the two.", "The transition across r²SCAN+rVV10's least direct gap, at the zone-boundary point k = (0.5, 0, 0.5), is weak: its Kane energy 2|p|²/m is 0.06 eV, as a mean over polarisations. The first transition at that point whose mean Kane energy is 1 eV or more lies 2.35 eV higher.", "Some polarisation reaches 1 per μm at 1.68 eV, and at 1.90 eV all of them do, a spread of 0.22 eV. The first polarisation lies at 41° from a and the last at 38° from a, 79° apart.", "Up to 9 eV, the mean ε₂, smoothed by 0.1 eV, has 7 peaks, of which the lowest in energy and the most prominent are 4.7 at 2.0 eV, 2.0 at 3.1 eV, 6.8 at 4.2 eV and 3.2 at 8.0 eV.", "Light of 589 nm lies above the direct gap, so the index there is the real part of a complex one, which we haven't tested and which can change fast with the wavelength. The mean index doesn't rise from 656 nm to 486, where it is 2.85 and 2.09, so it has no Abbe number.", "The mean indices, the absorption, its onsets and the efficiency are from n and k averaged over the three principal polarisations, whose permittivities are the eigenvalues of the complex tensor. The electronic permittivity is the mean of those eigenvalues in the static limit, and so needn't be the mean index squared. At 589 nm the three polarisations have indices of 0.78, 1.26 and 1.83, and coefficients 4πk/λ of 47, 11 and 1.9 per μm. The onsets that are given for single polarisations are for linear ones, which needn't be these. Where the polarisations differ much, a real film or powder can be far from their mean, depending on its grains' size and orientation. For the first polarisation, ε₁ is negative, and a flat face would reflect 61% of the light, so the coefficient says how fast light dies away inside the crystal, and not how much of a beam is absorbed. Strong transitions at lower photon energies push at least one polarisation's ε₁ near or below zero there. Local fields and those transitions' lifetimes would move and weaken that resonance, so the values at this wavelength are only rough.", "Sunlight (AM1.5G) offers 44.9 mA/cm² above the band gap of 1.07 eV, of which a film 500 nm thick on a mirror, with no reflection at its front, absorbs 18.5 by direct transitions. With only the radiative loss of a perfect absorber with that gap, a film's efficiency would be 12.9%.", "The remaining notes are on the crystal's structure and ground state.", "Its volume ends 7% smaller than in the measured structure from which it began. The calculation leaves out thermal and zero-point expansion.", "The magnetic order is undecided, since the lowest states are too close to rank with confidence.", "The gap depends on the order: in r²SCAN+rVV10 and on the same k-points, another state, with opposed spins and no net moment, has a gap that is 0.08 eV wider."]}, "run_times": {"this_property": ["HSE06 single point with band energies (54 atoms, 12 k-points, bands at 6 k-points, spin-polarised): 84 s on 32 vCPUs (AMD EPYC).", "r²SCAN+rVV10 single point with independent-particle optics (54 atoms, 64 k-points, 274 bands, k·p interpolation between the k-points, spin-polarised): 2.6 min on 16 vCPUs (AMD EPYC).", "r²SCAN+rVV10 single point with independent-particle optics (54 atoms, 64 k-points, 1 k-point for the optics, 78 empty bands, spin-polarised): 2.6 min on 16 vCPUs (AMD EPYC).", "Together these used 2.1 vCPU-hours."]}}